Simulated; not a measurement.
{"material": "KSbO₃/KTa₀.₅Sb₀.₅O₃ on SrTiO₃(001)", "family": "junctions of perovskite oxides", "design": {"substrate": "SrTiO3", "face": "001", "first": "KSbO3", "second": "KTa0.5Sb0.5O3"}, "junction": "KSbO₃/KTa₀.₅Sb₀.₅O₃ on SrTiO₃(001)", "structure": "perovskite", "substrate": "SrTiO₃", "face": "(001)", "method": {"program": "dft", "version": "0.2.0 for most permittivities and relaxations of superlattices", "settings": "PAW at 520 eV. Each layer is relaxed in r²SCAN as a strained bulk crystal. Its band edges are those of a dielectric-dependent hybrid, which is PBE0 with its share of exact exchange set once to the inverse of the layer's electronic permittivity in r²SCAN. r²SCAN adds the shifts from a finer k-mesh and from spin–orbit coupling. The potentials at the atoms of an r²SCAN superlattice line up the two layers, whose middles are held while the interfaces relax, and the barriers are the mean of its two interfaces'."}, "check_against_measurements": {"summary": "The barrier for holes was compared with five measured junctions (Schafranek et al., 2011; Treske et al., 2015; Baniecki et al., 2017; Kim et al., 2019; Hoffmann et al., 2026), which are too few for a verdict. Two of the five are photoemission values that their authors think 0.3 and 0.4 eV too small, and two more junctions were left out since laboratories disagree. Its mean error was 0.58 eV in a value, more than the measured values' mean size of 0.34 eV, and 0.43 eV in a change between two junctions, which beats predicting no change (0.73 eV) only through one of the five. Two barriers calculated as 1.1 eV were measured as 0.16 and 0.30 eV, and one calculated as −0.54 eV as 0.15 eV. HSE06, which hadn't been chosen beforehand, did better on the same five, with 0.37 eV in a value and 0.16 eV in a change. The barrier for electrons did worse than predicting no change, with a mean error of 1.2 eV on six junctions, whose values were derived from valence offsets and gaps, or from tunnelling fits that their authors call underestimates (Kim et al., 2017 and 2019; Cho et al., 2021). Alloys and the gaps are unchecked.", "properties": {"barrier for holes": {"bar": "missed, with too few cases, an error in a change of 0.43 eV, against a bar of 0.35 and 0.73 for predicting no change, and an error in a value of 0.58 eV, against a bar of 0.17", "least_change_taken_as_resolved": "0.75 eV"}}, "failed": {"barrier for electrons": "an error in a change of 0.83 eV, against a bar of 0.13 and 0.27 for predicting no change"}}, "warnings": "An alloy is one small ordered cell, the interfaces are undoped, and the atoms don't vibrate. Whether a layer could be grown, or would relax its strain, separate or take another structure, is untested. Each bulk layer keeps a centre of inversion, so a ferroelectric is calculated unpolarised. The superlattice's free planes can polarise. In five junctions with a titanate, barring their moves in the plane changed the r²SCAN line-up by up to 0.05 eV. Relaxed in the DFT code's r²SCAN, eleven alloys' lattice constants lay from 0.1% below to 0.8% above the interpolated ones, so an alloy's strains can be out by that much. Two B cations in equal amounts are in rock-salt order, whose gap may be far from a random alloy's. The layers share an AO plane at one interface and a BO₂ plane at the other, and the barriers are the mean of the two. Those planes leave no charge even where the cations' valences differ, so any electron gas is left out.", "definitions": "The barrier for electrons is the second layer's conduction edge less the first's, and that for holes is the first's valence edge less the second's. Of the four methods, the last is the result, and the only one that the check against measurements speaks of. The substrate only sets the lattice in the plane. Strain is positive under tension, against a lattice that in an alloy is interpolated linearly between calculated ones.", "barriers_from_the_first_layer_into_the_second_eV": {"r²SCAN": {"electrons": 3.335, "holes": 0.087}, "HSE06": {"electrons": 3.76, "holes": 0.0}, "dielectric-dependent hybrid": {"electrons": 3.872, "holes": 0.19}, "that hybrid with spin–orbit coupling": {"electrons": 3.855, "holes": 0.192}}, "calculated_alignment": "straddling (type I)", "layers": [{"material": "KSbO₃", "is_an_ordered_model_of_an_alloy": false, "strains_along_the_cell_vectors_in_the_plane_percent": [-1.46, -1.46], "principal_strains_in_the_plane_percent": [-1.46, -1.46], "strain_along_the_growth_percent": 0.57, "mean_bonds_A": {"Sb–O": 1.968}, "mean_B_O_B_angles_degrees": {"in the plane": 174.0, "across the plane": 179.7}, "electronic_permittivity_r2scan": 4.64, "share_of_exact_exchange": 0.216, "orbitals_of_the_edges_r2scan": {"valence": {"O 2p": 1.0}, "conduction": {"O 2s": 0.139, "O 2p": 0.501, "Sb 5s": 0.352, "K 4s": 0.006}}, "gap_eV": {"r²SCAN": 0.292, "HSE06": 1.047, "dielectric-dependent hybrid": 1.437, "that hybrid with spin–orbit coupling": 1.436}, "structure_before_relaxing_A": {"symbols": ["O", "O", "O", "O", "O", "O", "O", "O", "O", "O", "O", "O", "Sb", "Sb", "Sb", "Sb", "K", "K", "K", "K"], "cell": [[5.524, 0.0, 0.0], [0.0, 5.524, 0.0], [0.0, 0.0, 7.999412]], "positions": [[1.2429, 1.5191, -0.199962], [4.0049, 1.2429, 0.199962], [1.5191, 4.2811, -0.199962], [4.2811, 4.0049, 0.199962], [0.276232, 0.0, 1.999853], [2.485768, 2.762, 1.999853], [1.5191, 1.2429, 4.199668], [4.2811, 1.5191, 3.799744], [1.2429, 4.0049, 4.199668], [4.0049, 4.2811, 3.799744], [-0.276232, 0.0, 5.999559], [3.038232, 2.762, 5.999559], [0.0, 0.0, 0.0], [2.762, 2.762, 0.0], [0.0, 0.0, 3.999706], [2.762, 2.762, 3.999706], [2.762, 0.0, 1.999853], [0.0, 2.762, 1.999853], [2.762, 0.0, 5.999559], [0.0, 2.762, 5.999559]]}, "structure_after_relaxing_A": {"symbols": ["O", "O", "O", "O", "O", "O", "O", "O", "O", "O", "O", "O", "Sb", "Sb", "Sb", "Sb", "K", "K", "K", "K"], "cell": [[5.524, 0.0, 0.0], [0.0, 5.524, 0.0], [0.0, -0.00082, 7.974141]], "positions": [[1.308418, 1.452748, 7.970635], [4.070418, 1.308431, 0.003506], [1.453582, 4.214748, 7.970635], [4.215582, 4.070431, 0.003506], [0.004821, -0.000205, 1.993535], [2.757179, 2.761795, 1.993535], [1.453582, 1.308021, 3.990576], [4.215582, 1.453158, 3.983565], [1.308418, 4.070021, 3.990576], [4.070418, 4.215158, 3.983565], [5.519179, -0.000615, 5.980606], [2.766821, 2.761385, 5.980606], [0.0, 0.0, -0.0], [2.762, 2.762, -0.0], [0.0, -0.00041, 3.987071], [2.762, 2.76159, 3.987071], [2.76215, -0.000205, 1.993535], [-0.00015, 2.761795, 1.993535], [2.76185, -0.000615, 5.980606], [0.00015, 2.761385, 5.980606]]}}, {"material": "KTa₀.₅Sb₀.₅O₃", "is_an_ordered_model_of_an_alloy": true, "strains_along_the_cell_vectors_in_the_plane_percent": [-1.8, -1.8], "principal_strains_in_the_plane_percent": [-1.8, -1.8], "strain_along_the_growth_percent": 0.59, "mean_bonds_A": {"Ta–O": 1.97, "Sb–O": 1.967}, "mean_B_O_B_angles_degrees": {"in the plane": 179.9, "across the plane": 180.0}, "electronic_permittivity_r2scan": 4.12, "share_of_exact_exchange": 0.243, "orbitals_of_the_edges_r2scan": {"valence": {"O 2p": 1.0}, "conduction": {"O 2s": 0.214, "O 2p": 0.133, "Ta 6s": 0.01, "Ta 5d": 0.263, "Sb 5s": 0.378}}, "gap_eV": {"r²SCAN": 3.715, "HSE06": 4.808, "dielectric-dependent hybrid": 5.498, "that hybrid with spin–orbit coupling": 5.484}, "structure_before_relaxing_A": {"symbols": ["O", "O", "O", "O", "O", "O", "O", "O", "O", "O", "O", "O", "Ta", "Sb", "Sb", "Ta", "K", "K", "K", "K"], "cell": [[5.524, 0.0, 0.0], [0.0, 5.524, 0.0], [0.0, 0.0, 8.040941]], "positions": [[1.2429, 1.5191, -0.201048], [4.0049, 1.2429, 0.201048], [1.5191, 4.2811, -0.201048], [4.2811, 4.0049, 0.201048], [0.276167, 0.0, 2.010235], [2.485833, 2.762, 2.010235], [1.2429, 1.5191, 4.221518], [4.0049, 1.2429, 3.819423], [1.5191, 4.2811, 4.221518], [4.2811, 4.0049, 3.819423], [-0.276167, 0.0, 6.030706], [3.038167, 2.762, 6.030706], [0.0, 0.0, 0.0], [2.762, 2.762, 0.0], [0.0, 0.0, 4.020471], [2.762, 2.762, 4.020471], [2.762, 0.0, 2.010235], [0.0, 2.762, 2.010235], [2.762, 0.0, 6.030706], [0.0, 2.762, 6.030706]]}, "structure_after_relaxing_A": {"symbols": ["O", "O", "O", "O", "O", "O", "O", "O", "O", "O", "O", "O", "Ta", "Sb", "Sb", "Ta", "K", "K", "K", "K"], "cell": [[5.524, 0.0, 0.0], [0.0, 5.524, 0.0], [-0.000206, 0.0, 8.000584]], "positions": [[1.382159, 1.383961, 8.000215], [4.140122, 1.382276, 0.000379], [1.383673, 4.141724, 8.000205], [4.141635, 4.140039, 0.000369], [0.000403, -1.2e-05, 1.998149], [2.761494, 2.761988, 2.002143], [1.378019, 1.379724, 4.000671], [4.144262, 1.378039, 3.999923], [1.379532, 4.145961, 4.000661], [4.145775, 4.144276, 3.999913], [5.523391, 1.2e-05, 6.002435], [2.7623, 2.762012, 5.998441], [0.0, -0.0, 0.0], [2.762, 2.762, 0.0], [-0.000103, -0.0, 4.000292], [2.761897, 2.762, 4.000292], [2.762017, 2.9e-05, 2.000142], [-0.00012, 2.762029, 2.00015], [2.761777, -2.9e-05, 6.000442], [-8.6e-05, 2.761971, 6.000434]]}}], "superlattice": {"thicknesses_A": {"KSbO₃": 21.9, "KTa₀.₅Sb₀.₅O₃": 26.0}, "atoms_held": [1, 3, 6, 8, 11, 14, 17, 20, 23, 26, 29, 31, 34, 36, 39, 42, 45, 48, 51, 53, 56, 59, 63, 66, 70, 73, 76, 79, 82, 85, 89, 92, 95, 98, 102, 105, 108, 111, 115, 118], "structure_before_relaxing_A": {"symbols": ["O", "O", "O", "O", "O", "O", "O", "O", "O", "O", "O", "O", "O", "O", "O", "O", "O", "O", "O", "O", "O", "O", "O", "O", "O", "O", "O", "O", "O", "O", "O", "O", "O", "Sb", "Sb", "Sb", "Sb", "Sb", "Sb", "Sb", "Sb", "Sb", "Sb", "Sb", "K", "K", "K", "K", "K", "K", "K", "K", "K", "K", "K", "O", "O", "O", "O", "O", "O", "O", "O", "O", "O", "O", "O", "O", "O", "O", "O", "O", "O", "O", "O", "O", "O", "O", "O", "O", "O", "O", "O", "O", "O", "O", "O", "O", "O", "O", "O", "O", "O", "O", "Ta", "Ta", "Ta", "Sb", "Sb", "Sb", "Sb", "Sb", "Sb", "Sb", "Ta", "Ta", "Ta", "K", "K", "K", "K", "K", "K", "K", "K", "K", "K", "K", "K", "K"], "cell": [[5.524, 0.0, 0.0], [0.0, 5.524, 0.0], [-0.00067, -0.002255, 47.930786]], "positions": [[1.307748, 1.451313, 47.92728], [1.308418, 1.452748, 7.970635], [1.308418, 1.451928, 15.944776], [4.070418, 1.307611, 7.977647], [4.070418, 1.306791, 15.951788], [1.452912, 4.213313, 47.92728], [1.453582, 4.214748, 7.970635], [1.453582, 4.213928, 15.944776], [4.215582, 4.069611, 7.977647], [4.215582, 4.068791, 15.951788], [0.004821, 5.523795, 1.993535], [0.004821, 5.522975, 9.967676], [0.004821, 5.522155, 17.941817], [2.757179, 2.761795, 1.993535], [2.757179, 2.760975, 9.967676], [2.757179, 2.760155, 17.941817], [1.453582, 1.308021, 3.990576], [1.453582, 1.307201, 11.964717], [1.453582, 1.306381, 19.938858], [4.215582, 1.453158, 3.983565], [4.215582, 1.452338, 11.957706], [4.215582, 1.451518, 19.931847], [1.308418, 4.070021, 3.990576], [1.308418, 4.069201, 11.964717], [1.308418, 4.068381, 19.938858], [4.070418, 4.215158, 3.983565], [4.070418, 4.214338, 11.957706], [4.070418, 4.213518, 19.931847], [5.519179, 5.523385, 5.980606], [5.519179, 5.522565, 13.954747], [2.766821, 2.761385, 5.980606], [2.766821, 2.760565, 13.954747], [2.766821, 2.759745, 21.928888], [0.0, 0.0, -0.0], [0.0, 5.52318, 7.974141], [0.0, 5.52236, 15.948282], [2.762, 2.76118, 7.974141], [2.762, 2.76036, 15.948282], [0.0, 5.52359, 3.987071], [0.0, 5.52277, 11.961212], [0.0, 5.52195, 19.935353], [2.762, 2.76159, 3.987071], [2.762, 2.76077, 11.961212], [2.762, 2.75995, 19.935353], [2.76215, 5.523795, 1.993535], [2.76215, 5.522975, 9.967676], [2.76215, 5.522155, 17.941817], [5.52385, 2.761795, 1.993535], [5.52385, 2.760975, 9.967676], [-0.00015, 2.760155, 17.941817], [2.76185, 5.523385, 5.980606], [2.76185, 5.522565, 13.954747], [0.00015, 2.761385, 5.980606], [0.00015, 2.760565, 13.954747], [0.00015, 2.759745, 21.928888], [1.382313, 1.381706, 23.928665], [1.382107, 1.381706, 31.929249], [1.381901, 1.381706, 39.929833], [4.14007, 1.380021, 23.929413], [4.139864, 1.380021, 31.929997], [4.139658, 1.380021, 39.930581], [4.140122, 1.382276, 0.000379], [1.383827, 4.139469, 23.928655], [1.383621, 4.139469, 31.929239], [1.383415, 4.139469, 39.929823], [4.141583, 4.137784, 23.929403], [4.141377, 4.137784, 31.929987], [4.141171, 4.137784, 39.930571], [4.141635, 4.140039, 0.000369], [0.000351, 5.521733, 25.927183], [0.000145, 5.521733, 33.927767], [-6.1e-05, 5.521733, 41.928351], [2.761442, 2.759733, 25.931177], [2.761236, 2.759733, 33.931761], [2.76103, 2.759733, 41.932345], [1.377967, 1.377469, 27.929705], [1.377761, 1.377469, 35.930289], [1.377555, 1.377469, 43.930873], [4.14421, 1.375784, 27.928957], [4.144004, 1.375784, 35.929541], [4.143798, 1.375784, 43.930125], [1.37948, 4.143706, 27.929695], [1.379274, 4.143706, 35.930279], [1.379068, 4.143706, 43.930863], [4.145723, 4.142021, 27.928947], [4.145517, 4.142021, 35.929531], [4.145311, 4.142021, 43.930115], [5.523545, 5.521757, 21.930885], [5.523339, 5.521757, 29.931469], [5.523133, 5.521757, 37.932053], [5.522927, 5.521757, 45.932637], [2.762248, 2.759757, 29.927475], [2.762042, 2.759757, 37.928059], [2.761836, 2.759757, 45.928643], [-5.2e-05, 5.521745, 23.929034], [-0.000258, 5.521745, 31.929618], [-0.000464, 5.521745, 39.930202], [2.761948, 2.759745, 23.929034], [2.761742, 2.759745, 31.929618], [2.761536, 2.759745, 39.930202], [2.762, 2.762, 0.0], [-0.000155, 5.521745, 27.929326], [-0.000361, 5.521745, 35.92991], [-0.000567, 5.521745, 43.930494], [2.761845, 2.759745, 27.929326], [2.761639, 2.759745, 35.92991], [2.761433, 2.759745, 43.930494], [2.761965, 5.521774, 25.929176], [2.761759, 5.521774, 33.92976], [2.761553, 5.521774, 41.930344], [-0.000172, 2.759774, 25.929184], [-0.000378, 2.759774, 33.929768], [-0.000584, 2.759774, 41.930352], [2.761931, 5.521716, 21.928892], [2.761725, 5.521716, 29.929476], [2.761519, 5.521716, 37.93006], [2.761313, 5.521716, 45.930644], [-0.000138, 2.759716, 29.929468], [-0.000344, 2.759716, 37.930052], [-0.00055, 2.759716, 45.930636]]}, "structure_after_relaxing_A": {"symbols": ["O", "O", "O", "O", "O", "O", "O", "O", "O", "O", "O", "O", "O", "O", "O", "O", "O", "O", "O", "O", "O", "O", "O", "O", "O", "O", "O", "O", "O", "O", "O", "O", "O", "Sb", "Sb", "Sb", "Sb", "Sb", "Sb", "Sb", "Sb", "Sb", "Sb", "Sb", "K", "K", "K", "K", "K", "K", "K", "K", "K", "K", "K", "O", "O", "O", "O", "O", "O", "O", "O", "O", "O", "O", "O", "O", "O", "O", "O", "O", "O", "O", "O", "O", "O", "O", "O", "O", "O", "O", "O", "O", "O", "O", "O", "O", "O", "O", "O", "O", "O", "O", "Ta", "Ta", "Ta", "Sb", "Sb", "Sb", "Sb", "Sb", "Sb", "Sb", "Ta", "Ta", "Ta", "K", "K", "K", "K", "K", "K", "K", "K", "K", "K", "K", "K", "K"], "cell": [[5.524, 0.0, 0.0], [0.0, 5.524, 0.0], [-0.00067, -0.002255, 47.930786]], "positions": [[1.343699, 1.415146, 47.918448], [1.308418, 1.452748, 7.970635], [1.292179, 1.467966, 15.948217], [4.070418, 1.307611, 7.977647], [4.054138, 1.290346, 15.952723], [1.416931, 4.17742, 47.918337], [1.453582, 4.214748, 7.970635], [1.469634, 4.23012, 15.948258], [4.215582, 4.069611, 7.977647], [4.231945, 4.052479, 15.952707], [0.001222, 5.524544, 1.988929], [0.004821, 5.522975, 9.967676], [0.001853, 5.522219, 17.942518], [2.761377, 2.762728, 1.989347], [2.757179, 2.760975, 9.967676], [2.75991, 2.760151, 17.94278], [1.47324, 1.288934, 3.98384], [1.453582, 1.307201, 11.964717], [1.393205, 1.367276, 19.943651], [4.235099, 1.473024, 3.980884], [4.215582, 1.452338, 11.957706], [4.154668, 1.391193, 19.941787], [1.289149, 4.050734, 3.983966], [1.308418, 4.069201, 11.964717], [1.369289, 4.128781, 19.943569], [4.050969, 4.234861, 3.981007], [4.070418, 4.214338, 11.957706], [4.130808, 4.152647, 19.941691], [5.520813, 5.523124, 5.978444], [5.519179, 5.522565, 13.954747], [2.765007, 2.761064, 5.979019], [2.766821, 2.760565, 13.954747], [2.762749, 2.759904, 21.925346], [0.000415, -0.00032, -0.004887], [0.0, 5.52318, 7.974141], [-0.000183, 5.522309, 15.948447], [2.762, 2.76118, 7.974141], [2.762113, 2.760303, 15.949491], [8.1e-05, 5.523863, 3.983206], [-0.0, 5.52277, 11.961212], [5.8e-05, 5.521981, 19.932806], [2.762166, 2.761905, 3.984447], [2.762, 2.76077, 11.961212], [2.761919, 2.759994, 19.935804], [2.762358, 5.523877, 1.978811], [2.76215, 5.522975, 9.967676], [2.762036, 5.521888, 17.954112], [5.524062, 2.76187, 1.978853], [5.52385, 2.760975, 9.967676], [-4.6e-05, 2.759892, 17.954123], [2.761921, 5.523734, 5.982111], [2.76185, 5.522565, 13.954747], [0.000238, 2.761775, 5.982122], [0.00015, 2.760565, 13.954747], [0.000159, 2.75997, 21.922282], [1.382508, 1.38215, 23.927705], [1.382107, 1.381706, 31.929249], [1.382569, 1.380753, 39.931034], [4.139687, 1.380328, 23.928297], [4.139864, 1.380021, 31.929997], [4.140441, 1.380659, 39.931346], [4.107901, 1.345238, -0.011776], [1.384375, 4.139381, 23.927725], [1.383621, 4.139469, 31.929239], [1.382673, 4.138544, 39.931062], [4.14155, 4.13747, 23.928311], [4.141377, 4.137784, 31.929987], [4.140453, 4.138521, 39.931359], [4.178724, 4.107702, -0.011702], [0.000271, 5.521781, 25.924469], [0.000145, 5.521733, 33.927767], [-0.00029, 5.521349, 41.930165], [2.761849, 2.759757, 25.929082], [2.761236, 2.759733, 33.931761], [2.761541, 2.759105, 41.93475], [1.378791, 1.376631, 27.927477], [1.377761, 1.377469, 35.930289], [1.379455, 1.374926, 43.931518], [4.145035, 1.376741, 27.927218], [4.144004, 1.375784, 35.929541], [4.146312, 1.377535, 43.931507], [1.378673, 4.142837, 27.927498], [1.379274, 4.143706, 35.930279], [1.376851, 4.141685, 43.931349], [4.14489, 4.142994, 27.927223], [4.145517, 4.142021, 35.929531], [4.1436, 4.144393, 43.931312], [5.523359, 5.521828, 21.926856], [5.523558, 5.52178, 29.930324], [5.523133, 5.521757, 37.932053], [5.523379, 5.521548, 45.935236], [2.762115, 2.759784, 29.92652], [2.762042, 2.759757, 37.928059], [2.761878, 2.76, 45.933284], [-5.9e-05, 5.521822, 23.92645], [-0.000258, 5.521745, 31.929618], [-0.0005, 5.521593, 39.931666], [2.762017, 2.759821, 23.926144], [2.761742, 2.759745, 31.929618], [2.761568, 2.759574, 39.93123], [2.762064, 2.761686, -0.001759], [-0.000161, 5.521796, 27.927948], [-0.000361, 5.521745, 35.92991], [-0.000414, 5.52155, 43.933735], [2.761874, 2.75979, 27.927284], [2.761639, 2.759745, 35.92991], [2.761609, 2.75945, 43.933697], [2.761759, 5.521825, 25.926624], [2.761759, 5.521774, 33.92976], [2.76151, 5.521731, 41.932121], [-0.000217, 2.759824, 25.926631], [-0.000378, 2.759774, 33.929768], [-0.000572, 2.759811, 41.932142], [2.762106, 5.521967, 21.922284], [2.761813, 5.521786, 29.928267], [2.761519, 5.521716, 37.93006], [2.761777, 5.520845, 45.936546], [-0.00022, 2.759753, 29.928263], [-0.000344, 2.759716, 37.930052], [-0.0004, 2.758961, 45.936554]]}}, "run_times": ["r²SCAN relaxation of a strained layer in the DFT code, 4 runs (20 atoms): 24 to 76 s each on 16 vCPUs (AMD EPYC).", "r²SCAN bands and permittivity of a strained layer in the DFT code, 2 runs (20 atoms): 67 to 71 s each on 16 vCPUs (AMD EPYC).", "r²SCAN, HSE06, dielectric-dependent hybrid and spin–orbit levels of a strained layer in the DFT code, 2 runs (20 atoms): 163 to 241 s each on 16 vCPUs (AMD EPYC, Intel Xeon).", "r²SCAN relaxation of the superlattice (120 atoms): 215 s on 16 vCPUs (Intel Xeon)."]}